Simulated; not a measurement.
{"formula": "BaAg2As2", "space_group": "I4/mmm", "property": "thermal expansion", "method": {"name": "harmonic phonons by finite displacements in r²SCAN", "program": "Our DFT code for the forces and phonopy 4.13 for the interpolation, with our own scripts for the force constants and sums", "known_error": "In our tests of r²SCAN, 11 of 136 crystals with a measured structure had an imaginary mode, and in 7 crystals whose lowest mode was at 20i to 73i cm⁻¹, VASP's lay within 9 cm⁻¹ of it."}, "notes": ["The electrons are smeared by 0.15 eV, which weakens any anomaly that comes from the Fermi surface.", "In a metal an imaginary mode can depend on the functional: in our test on a compound without moments, one of about 70i cm⁻¹ in r²SCAN was a real 75 in PBEsol.", "The k-points can move a metal's low modes far: in our tests a denser mesh raised one by half in one metal, and made a large imaginary one real in another."], "values": {"mean_linear_expansion_at_300_K_1e-6_per_K": null}, "structure": {"cell": {"a": 4.574, "c": 11.255}, "sites": [["Ba", "2a", 0, 0, 0], ["Ag", "4d", 0, 0.5, 0.25], ["As", "4e", 0, 0, 0.3844]], "relaxed_in": "r²SCAN", "starting_structure": "a measured one from the Crystallography Open Database"}, "ground_state": {"method": "r²SCAN", "program": "our DFT code", "energy_above_hull_meV_per_atom": 17, "magnetic_order": "none"}, "notes_on_the_results": {"notes": ["No expansion was calculated, since the quasi-harmonic approximation needs every phonon to be real.", "There are imaginary modes at 2 of the 4 wavevectors that were calculated. The lowest calculated mode is 32i cm⁻¹ at Γ. It has 60% of its kinetic energy on Ag and 40% on As, and moves the atoms mostly perpendicular to c. So the crystal, as calculated, would distort at 0 K, unless zero-point motion prevents it. Heat can make such a structure stable, which harmonic phonons can't show."]}, "run_times": {"this_property": ["Our DFT code, r²SCAN single point, 2 runs (5 atoms): 16 s (1,024 k-points) and 20 s (1,944 k-points) on 4 vCPUs (AMD EPYC).", "Our DFT code, r²SCAN single point, 31 runs: from 26 s (5 atoms, 1,024 k-points) to 2.2 min (10 atoms, 972 k-points) on 16 vCPUs, summing to 23 min.", "phonopy, phonon spectrum and thermal properties from given force constants (5 atoms): 2 s on 4 vCPUs (AMD EPYC).", "phonopy, phonon density of states from given force constants (5 atoms): 1 s on 4 vCPUs (AMD EPYC).", "Together these used 6.3 vCPU-hours."]}}